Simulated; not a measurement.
{"formula": "MgCdSe2", "space_group": "P-4m2", "property": "electronic permittivity and Born charges", "method": {"name": "HSE06 perturbation theory, with the ions held, on the structure from r²SCAN+rVV10", "program": "dft", "known_error": "In our tests of HSE06 on 19 crystals without moments, the electronic permittivity was typically 2% from the measured one, and at worst 35% too low."}, "notes": ["The indices and the reflectance, at normal incidence, hold well below the gap and above the vibrations, and the polarisability is by Clausius and Mossotti's relation. A single permittivity is a mean over directions, and the single index and the reflectance follow from the mean electronic permittivity. The principal indices are listed lowest first, and the birefringence is their spread.", "Tensors have x along a and y in the plane of a and b, and a Born tensor is that of the atom at its site's listed position, with a row for each direction of the field.", "The structure's stability wasn't tested in HSE06.", "The remaining notes are on the crystal's structure and ground state.", "The gap in r²SCAN+rVV10 is typically 20 to 30% too narrow, by our tests."], "values": {"electronic_permittivity": 5.04, "refractive_index": 2.25, "principal_refractive_indices": [2.24, 2.249, 2.249], "birefringence": 0.009, "reflectance_below_the_gap": 0.147, "electronic_polarisability_Å3_per_formula_unit": 14.9, "electronic_permittivity_tensor": [[5.06, 0, 0], [0, 5.06, 0], [0, 0, 5.02]], "born_charges_e": [{"site": "Mg", "mean": 1.9, "tensor": [[1.85, 0, 0], [0, 1.85, 0], [0, 0, 2.0]]}, {"site": "Cd", "mean": 2.15, "tensor": [[2.19, 0, 0], [0, 2.19, 0], [0, 0, 2.06]]}, {"site": "Se", "mean": -2.02, "tensor": [[-2.13, 0, 0], [0, -1.9, 0], [0, 0, -2.03]]}]}, "structure": {"cell": {"a": 4.259, "c": 5.991}, "sites": [["Mg", "1a", 0, 0, 0], ["Cd", "1c", 0.5, 0.5, 0.5], ["Se", "2g", 0, 0.5, 0.2388]], "relaxed_in": "r²SCAN+rVV10", "starting_structure": "a calculated one, made by putting other elements into a structure from the Materials Project or the Crystallography Open Database and relaxing it with the learned potential PET-OMat"}, "ground_state": {"method": "r²SCAN+rVV10", "program": "dft", "energy_above_hull_meV_per_atom": 14, "magnetic_order": "none"}, "run_times": {"this_property": ["HSE06 single point (4 atoms, 36 k-points): 8 s on 16 vCPUs (AMD EPYC).", "HSE06 DFPT permittivity and Born charges with their ground state (4 atoms, 36 k-points, 384-point k-mesh for the field's response in a reduced basis, 18-point k-mesh for the exact exchange in that response): 2.3 min on 32 vCPUs (AMD EPYC).", "Together these used 76 vCPU-minutes."]}}